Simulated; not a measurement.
{"formula": "ScInO3", "space_group": "P6_3/mmc", "property": "electronic permittivity and Born charges", "method": {"name": "HSE06 perturbation theory, with the ions held, on the structure from r²SCAN", "program": "dft", "known_error": "In our tests of HSE06 on 19 crystals without moments, the electronic permittivity was typically 2% from the measured one, and at worst 35% too low."}, "notes": ["The indices and the reflectance, at normal incidence, hold well below the gap and above the vibrations, and the polarisability is by Clausius and Mossotti's relation. A single permittivity is a mean over directions, and the single index and the reflectance follow from the mean electronic permittivity. The principal indices are listed lowest first, and the birefringence is their spread.", "Tensors have x along a and y in the plane of a and b, and a Born tensor is that of the atom at its site's listed position, with a row for each direction of the field. An element's sites are numbered in the structure's order.", "The structure's stability wasn't tested in HSE06.", "The remaining notes are on the crystal's structure and ground state.", "The gap in r²SCAN is typically 20 to 30% too narrow, by our tests."], "caution": "The crystal's structure or ground state is in some doubt; see the notes after the results.", "structure": {"cell": {"a": 3.434, "c": 12.532}, "sites": [["Sc", "2c", "1/3", "2/3", 0.25], ["In", "2a", 0, 0, 0], ["O", "2b", 0, 0, 0.25], ["O", "4f", "1/3", "2/3", 0.0814]], "relaxed_in": "r²SCAN", "starting_structure": "a calculated one from the Alexandria database"}, "values": {"electronic_permittivity": 3.96, "refractive_index": 1.99, "principal_refractive_indices": [1.956, 2.008, 2.008], "birefringence": 0.052, "reflectance_below_the_gap": 0.11, "electronic_polarisability_Å3_per_formula_unit": 7.59, "electronic_permittivity_tensor": [[4.03, 0, 0], [0, 4.03, 0], [0, 0, 3.83]], "born_charges_e": [{"site": "Sc", "mean": 3.69, "tensor": [[3.42, 0, 0], [0, 3.42, 0], [0, 0, 4.25]]}, {"site": "In", "mean": 3.36, "tensor": [[3.6, 0, 0], [0, 3.6, 0], [0, 0, 2.87]]}, {"site": "O1", "mean": -2.43, "tensor": [[-2.81, 0, 0], [0, -2.81, 0], [0, 0, -1.66]]}, {"site": "O2", "mean": -2.31, "tensor": [[-2.1, 0, 0], [0, -2.1, 0], [0, 0, -2.73]]}]}, "ground_state": {"method": "r²SCAN", "program": "dft", "energy_above_hull_meV_per_atom": 89, "magnetic_order": "none"}, "notes_on_the_results": {"notes": ["The remaining notes are on the crystal's structure and ground state.", "Another structure of this formula, one from OQMD in space group R-3, lies 52 meV per atom below the crystal."]}, "run_times": {"this_property": ["HSE06 single point (10 atoms, 50 k-points): 12 s on 16 vCPUs (Intel Xeon).", "HSE06 DFPT permittivity and Born charges with their ground state (10 atoms, 50 k-points, further k-points of its own for the field's response): 35 s on 16 vCPUs (Intel Xeon).", "Together these used 13 vCPU-minutes."]}}